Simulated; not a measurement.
{"formula": "AlF3", "space_group": "R-3c", "property": "point defect", "of": {"defect": "Ga on Al's site"}, "method": {"name": "HSE06 supercell at one k-point, with the atoms held where r²SCAN left them after a search in PBEsol, and corrected for its size", "program": "VASP 6.6.1, with our DFT code for the band gap and the permittivities, and pydefect 0.10.1 for the correction", "known_error": "This sort of defect wasn't checked systematically, but donors' levels deeper than 0.1 eV were 0.3 eV from measured ones on average, and anion vacancies' 0.5 eV."}, "notes": ["Charges from +2 to −2 were calculated, in a supercell of 64 atoms whose images lie 9.8 Å apart. There, at one mean-value k-point, away from Γ, VASP relaxed 14 defect structures with PBEsol, and then, with r²SCAN, the best at each charge that the defect held. A relaxation stops, often at its first step in the second functional, once it is predicted to gain under 4 meV more in the first or 8 meV in the second, and that gain is counted. One that runs out of steps may have up to 50 meV left. The size correction (after Kumagai and Oba) uses a static permittivity of 4.7 to 4.9 by axis.", "An electron that might trap itself beside it wasn't sought.", "The remaining notes are on the crystal's structure and ground state.", "The gap of a halide in r²SCAN is typically 25 to 35% too narrow, by our tests."], "caution": "Some of these results are doubtful; see the notes after them.", "structure": {"cell": {"a": 4.883, "c": 12.482}, "sites": [["Al", "6b", 0, 0, 0], ["F", "18e", 0.4134, 0, 0.25]], "relaxed_in": "r²SCAN", "starting_structure": "a measured one from the Crystallography Open Database"}, "values": {"stable_charges": null, "transition_levels": null}, "ground_state": {"method": "r²SCAN", "program": "our DFT code", "energy_above_hull_meV_per_atom": 0, "magnetic_order": "none"}, "notes_on_the_results": {"notes": ["VASP then ran HSE06 on four of the defect's structures and on the perfect cell, with the atoms held. Those are the states that were stable in r²SCAN or might become so, and the hybrid hasn't tested any other charge. The valence-band top is the perfect cell's highest level, moved by r²SCAN's step from its k-point to the true top, and the gap of 10.5 eV is HSE06's by our DFT code.", "Its levels in HSE06 aren't settled, since the study in r²SCAN, with self-interaction taken out, traps a hole on it, and the hybrid binds it less than that study does, and by under 0.6 eV if at all, on a structure from that study.", "Counting from the valence-band top, the study from r²SCAN's energies, in the same gap, has (+1/0) at 1.65 eV; (0/−2) at 9.81 eV. That study's energy at a charge of +1 isn't plain r²SCAN's, whose self-interaction tends to spread a carrier. The trapped hole's energy is taken from its orbital, as calculated in the same structure without that carrier. Not all of that study's levels are settled.", "These further numbers aren't settled. By HSE06's own states, at +1, 0, −1 and −2, (+1/0) lies 0.25 eV inside the valence band, (0/−1) lies 0.77 eV below the conduction-band bottom and (−1/−2) lies 0.74 eV below the conduction-band bottom."]}, "run_times": {"this_property": ["Our DFT code, r²SCAN single point (8 atoms, 5×5×5 k-mesh): 2 s on 4 vCPUs (AMD EPYC).", "Our DFT code, HSE06 single point with band energies (8 atoms, 4×4×4 k-mesh, bands at 1 k-point): 4 s on 16 vCPUs (AMD EPYC).", "Our DFT code, r²SCAN single point with band energies (8 atoms, 6×6×6 k-mesh, bands at 4 k-points): 2 s on 4 vCPUs (AMD EPYC).", "Our DFT code, r²SCAN DFPT Γ-point phonons, permittivity and Born charges with their ground state (8 atoms, 5×5×5 k-mesh): 19 s on 16 vCPUs (AMD EPYC).", "pydefect, finite-size charge corrections, 21 runs: 2 to 4 s each on 4 vCPUs (AMD EPYC), summing to 54 s.", "Its runs, timed or not, include those on the perfect crystal, and the semilocal search for the defect's structures."]}}